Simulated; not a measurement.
{"formula": "LaP2", "space_group": "Cc", "property": "band gap under pressure", "method": {"name": "r²SCAN, from cells of slightly less and more volume with the shape and atoms relaxed, at 0 K", "program": "dft", "known_error": "In our tests of r²SCAN on nine mostly stiff crystals without moments, the gap's dE/d ln V was on average 1.0 eV from the measured one and its dE/dP 7 meV per GPa, though a soft crystal's error per GPa can be many times that."}, "caution": "Some of these results are doubtful; see the notes after them.", "values": {"gap_slope_with_pressure_meV_per_GPa": -7.1, "gap_slope_with_log_volume_eV": 0.5, "least_direct_gap_slope_with_log_volume_eV": -0.04, "hydrostatic_bulk_modulus_GPa": 70.7}, "structure": {"cell": {"a": 12.598, "b": 14.034, "c": 8.881, "beta": 134.65}, "sites": [["La", "4a", 0, 0.0376, 0], ["La", "4a", 0.1036, 0.4572, 0.9107], ["La", "4a", 0.1766, 0.2279, 0.7529], ["La", "4a", 0.3802, 0.1919, 0.5569], ["P", "4a", 0.0639, 0.1332, 0.3556], ["P", "4a", 0.2046, 0.3794, 0.3185], ["P", "4a", 0.294, 0.1289, 0.1459], ["P", "4a", 0.3135, 0.0346, 0.9538], ["P", "4a", 0.3213, 0.3722, 0.6552], ["P", "4a", 0.3954, 0.3691, 0.105], ["P", "4a", 0.4619, 0.2443, 0.3068], ["P", "4a", 0.4652, 0.1152, 0.9607]], "relaxed_in": "r²SCAN", "starting_structure": "a measured one from the Crystallography Open Database"}, "ground_state": {"method": "r²SCAN", "program": "dft", "energy_above_hull_meV_per_atom": 0, "band_gap_eV": 0.73, "magnetic_order": "none"}, "notes_on_the_results": {"notes": ["With 2% less and more volume (steps of 0.02 in ln V), and the shape and atoms relaxed, the pressure changes by +1.48 and −1.35 GPa, which is a bulk modulus of 70.7 GPa. Each 1% of volume changes a by 0.34%, b by 0.34% and c by 0.33%, and the angles too.", "The r²SCAN gap changes by −11 meV when squeezed and by +9 meV when stretched, so dE/d ln V is 0.50 eV and dE/dP is −7.1 meV per GPa.", "The least direct gap changes by −3 meV when squeezed and by −4 meV when stretched, so its dE/d ln V is −0.04 eV and its dE/dP is 0.5 meV per GPa. The two sides differ, so that slope is rough.", "A slope of under 1 eV in the volume is within the method's error, so even its sign is unsure.", "The remaining notes are on the crystal's structure and ground state.", "At its size, the gap in r²SCAN is typically 20 to 40% too narrow, by our tests, and can be under half the real one."]}, "run_times": {"this_property": ["r²SCAN relaxation in a fixed cell, 7 runs (24 atoms, 75 k-points): from 29 s (3 steps) to 53 s (5 steps) on 16 vCPUs (AMD EPYC), summing to 5.5 min.", "r²SCAN single point with band energies, 3 runs (24 atoms, 48 k-points, bands at 41 k-points): 25 to 38 s each on 16 vCPUs (AMD EPYC), summing to 92 s.", "Together these used 1.9 vCPU-hours."]}}